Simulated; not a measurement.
{"formula": "Tl2CdBr4", "space_group": "Pbam", "property": "phonon spectrum", "method": {"name": "harmonic phonons by finite displacements in r²SCAN+rVV10", "program": "The DFT code for the forces and phonopy 4.13 for the interpolation, with our own scripts for the force constants and sums", "known_error": "In our tests of r²SCAN on insulators without moments, the highest optical frequency at Γ, without any longitudinal shift, was typically 1.3% from the measured one (91 crystals) and the entropy at 298 K 1.2% (62), with nine in ten within about 6 and 4%, but one soft polar mode was 30% too low."}, "notes": ["The force constants are from frozen waves at 8 distinct wavevectors, on a superlattice that is at least 8 Å across.", "The LO–TO splitting is from Born charges and ε∞ found by perturbation theory with r²SCAN.", "The optical frequencies at Γ are without the shift of the longitudinal modes.", "The sums over the modes are given whether or not the crystal survives to each temperature, and leave out anharmonicity and thermal expansion.", "An instability between the calculated wavevectors could be missed, as could a weak one to a uniform strain.", "The Debye temperature is that of a Debye spectrum with the same mean frequency, and can lie far from the usual one, which rests on the sound waves.", "The dispersion's lines are in the reciprocal axes of the conventional cell, and run from Γ up to the wave that doubles the primitive cell. A point with * is interpolated, which is least sure for the lowest branches, and can make a real mode imaginary. At ζ = 0 the longitudinal modes have their shift for that direction. On a superlattice under 10 Å across, a low mode with * can be off by half or more, as one was in our test of HfVGe.", "Wavevectors q are in the reciprocal axes of the conventional cell.", "The vibrations are calculated without spin–orbit coupling, which can shift them with such heavy atoms.", "The remaining notes are on the crystal's structure and ground state.", "Without spin–orbit coupling, the gap in r²SCAN+rVV10 of a halide of Tl or Pb is typically about 10% too narrow.", "With spin–orbit coupling a gap in r²SCAN+rVV10 is usually too narrow, so it needn't be nearer the real one than the gap without."], "caution": "Some of these results are doubtful; see the notes after them.", "values": {"has_imaginary_modes": null, "highest_frequency_cm-1": 175, "optical_frequencies_at_gamma_cm-1": [22, 24, 28, 33, 33, 35, 36, 39, 41, 41, 46, 51, 59, 59, 60, 63, 68, 69, 69, 80, 84, 85, 86, 88, 89, 90, 93, 97, 107, 108, 108, 110, 120, 125, 127, 140, 145, 162, 172], "highest_longitudinal_frequency_at_gamma_cm-1": 175, "frequencies_at_zone_boundary_cm-1": {"q = (0, 0, 1/2)": [2, 21, 25, 28, 31, 32, 35, 37, 38, 40, 41, 46, 46, 59, 61, 68, 68, 71, 73, 74, 78, 80, 81, 84, 85, 87, 87, 88, 91, 94, 98, 100, 111, 114, 114, 117, 134, 136, 138, 141, 160, 161], "q = (0, 1/2, 1/2)": [14, 14, 26, 26, 32, 32, 35, 35, 40, 40, 45, 45, 47, 47, 69, 69, 70, 70, 74, 74, 79, 79, 81, 81, 85, 85, 87, 87, 94, 94, 97, 97, 113, 113, 116, 116, 137, 137, 138, 138, 160, 160], "q = (0, 1/2, 0)": [15, 15, 16, 16, 26, 26, 33, 33, 34, 34, 40, 40, 41, 41, 55, 55, 64, 64, 68, 68, 70, 70, 82, 82, 87, 87, 88, 88, 97, 97, 100, 100, 108, 108, 117, 117, 130, 130, 143, 143, 173, 173], "q = (1/2, 0, 0)": [22, 22, 25, 25, 27, 27, 32, 32, 33, 33, 37, 37, 45, 45, 53, 53, 62, 62, 68, 68, 68, 68, 82, 82, 87, 87, 89, 89, 98, 98, 106, 106, 108, 108, 112, 112, 139, 139, 143, 143, 167, 167], "q = (1/2, 1/2, 0)": [22, 22, 23, 23, 25, 25, 32, 32, 33, 33, 37, 37, 48, 48, 58, 58, 58, 58, 68, 68, 68, 68, 82, 82, 87, 87, 88, 88, 98, 98, 107, 107, 108, 108, 116, 116, 131, 131, 143, 143, 169, 169], "q = (1/2, 0, 1/2)": [27, 27, 32, 32, 36, 36, 36, 36, 37, 37, 37, 37, 49, 49, 64, 64, 67, 67, 72, 72, 79, 79, 82, 82, 89, 89, 92, 92, 93, 93, 103, 103, 107, 107, 115, 115, 137, 137, 138, 138, 161, 161], "q = (1/2, 1/2, 1/2)": [28, 28, 30, 30, 31, 31, 35, 35, 38, 38, 44, 44, 47, 47, 65, 65, 67, 67, 72, 72, 81, 81, 84, 84, 87, 87, 87, 87, 94, 94, 102, 102, 107, 107, 115, 115, 138, 138, 138, 138, 160, 160]}, "dispersion_cm-1": {"(ζ, 0, 0)": {"ζ = 0": [0, 0, 0, 22, 24, 28, 33, 33, 35, 36, 39, 41, 41, 51, 53, 59, 60, 63, 64, 68, 69, 69, 80, 85, 86, 88, 89, 90, 93, 97, 107, 108, 108, 109, 110, 120, 125, 140, 145, 148, 162, 173], "ζ = 1/4*": [12, 14, 21, 25, 26, 26, 31, 32, 35, 36, 38, 39, 39, 52, 52, 56, 61, 64, 66, 68, 69, 69, 81, 85, 86, 88, 89, 91, 93, 101, 103, 108, 108, 109, 112, 114, 131, 141, 144, 146, 164, 171], "ζ = 1/2": [22, 22, 25, 25, 27, 27, 32, 32, 33, 33, 37, 37, 45, 45, 53, 53, 62, 62, 68, 68, 68, 68, 82, 82, 87, 87, 89, 89, 98, 98, 106, 106, 108, 108, 112, 112, 139, 139, 143, 143, 167, 167]}, "(0, ζ, 0)": {"ζ = 0": [0, 0, 0, 22, 24, 32, 33, 33, 35, 36, 39, 41, 41, 46, 55, 59, 60, 63, 68, 69, 69, 70, 80, 84, 85, 86, 88, 89, 90, 97, 101, 107, 108, 108, 114, 120, 127, 133, 140, 145, 172, 175], "ζ = 1/4*": [8, 9, 14, 20, 22, 32, 33, 33, 33, 35, 39, 41, 41, 44, 55, 56, 62, 64, 68, 68, 69, 70, 81, 84, 85, 87, 88, 89, 92, 98, 100, 105, 107, 108, 115, 119, 128, 132, 141, 144, 172, 174], "ζ = 1/2": [15, 15, 16, 16, 26, 26, 33, 33, 34, 34, 40, 40, 41, 41, 55, 55, 64, 64, 68, 68, 70, 70, 82, 82, 87, 87, 88, 88, 97, 97, 100, 100, 108, 108, 117, 117, 130, 130, 143, 143, 173, 173]}, "(0, 0, ζ)": {"ζ = 0": [0, 0, 0, 22, 24, 28, 33, 33, 35, 36, 39, 41, 41, 46, 51, 59, 59, 60, 63, 68, 69, 69, 84, 85, 86, 88, 89, 90, 93, 97, 102, 107, 108, 110, 120, 125, 127, 136, 140, 145, 162, 172], "ζ = 1/4*": [8, 21, 23, 27, 29, 31, 33, 35, 41, 44, 45, 48, 48, 50, 54, 62, 63, 64, 67, 72, 73, 82, 84, 85, 88, 89, 92, 92, 93, 94, 98, 102, 107, 109, 114, 117, 131, 136, 140, 140, 162, 165], "ζ = 1/2": [2, 21, 25, 28, 31, 32, 35, 37, 38, 40, 41, 46, 46, 59, 61, 68, 68, 71, 73, 74, 78, 80, 81, 84, 85, 87, 87, 88, 91, 94, 98, 100, 111, 114, 114, 117, 134, 136, 138, 141, 160, 161]}}, "density_of_states": {"bin_width_cm-1": 10, "percent_of_modes": [0, 3, 9, 12, 8, 6, 7, 7, 11, 10, 7, 5, 2, 6, 2, 0, 4, 0]}, "mean_frequency_cm-1": 77, "mean_frequency_by_element_cm-1": {"Tl": 41, "Cd": 90, "Br": 92}, "debye_temperature_of_the_mean_frequency_K": 149, "widest_gap_cm-1": 12, "branch_groups": [{"branches": 40, "range_cm-1": [0, 148], "kinetic_energy_percent": {"Br": 57, "Tl": 30, "Cd": 13}}, {"branches": 2, "range_cm-1": [160, 175], "kinetic_energy_percent": {"Br": 50, "Cd": 49}}], "zero_point_energy_meV_per_atom": 14.4, "vibrational_free_energy_meV_per_atom": {"50 K": 11, "100 K": 0, "200 K": -38, "298 K": -88, "600 K": -285, "1000 K": -608}, "vibrational_entropy_J_per_K_mol_atoms": {"50 K": 14.1, "100 K": 27.7, "200 K": 43.9, "298 K": 53.6, "600 K": 70.9, "1000 K": 83.7}, "isochoric_heat_capacity_J_per_K_mol_atoms": {"50 K": 16.6, "100 K": 22.1, "200 K": 24.2, "298 K": 24.6, "600 K": 24.9, "1000 K": 24.9}, "isochoric_specific_heat_at_298_K_J_per_g_K": 0.205, "mean_on_site_force_constant_N_per_m": {"Tl": 26, "Cd": 68, "Br": 45}, "rms_displacement_along_one_axis_at_298_K_Å": null, "rms_displacement_along_one_axis_at_0_K_Å": null, "rms_displacement_by_axis_at_298_K_Å": null}, "structure": {"cell": {"a": 8.584, "b": 12.452, "c": 4.214}, "sites": [["Tl", "4g", 0.0811, 0.3291, 0], ["Cd", "2b", 0, 0, 0.5], ["Br", "4g", 0.199, 0.0672, 0], ["Br", "4h", 0.135, 0.8031, 0.5]], "relaxed_in": "r²SCAN+rVV10", "starting_structure": "a calculated one, made by putting other elements into a structure from the Materials Project or the Crystallography Open Database and relaxing it with the learned potential PET-OMat"}, "ground_state": {"method": "r²SCAN+rVV10", "program": "dft", "energy_above_hull_meV_per_atom": 25, "magnetic_order": "none"}, "notes_on_the_results": {"notes": ["The mode of 2 cm⁻¹ at q = (0, 0, 1/2) is within the calculation's noise of zero, and so might be imaginary.", "The zone's boundary is listed only where a wave doubles the cell. The softest mode there has 55% of its kinetic energy on Tl and 40% on Br. Br moves furthest.", "A mode at Γ or on the zone's boundary is too soft, beside the calculation's noise, to be sure of its frequency or that it's real, so the displacements are unsettled and may be far off, and the sums at 50 to 200 K are less sure than the rest."]}, "run_times": {"this_property": ["r²SCAN+rVV10 single point (14 atoms, 48 k-points): 34 s on 4 vCPUs (Intel Xeon).", "r²SCAN+rVV10 single point, 62 runs: from 11 s (14 atoms, 48 k-points) to 57 s (28 atoms, 24 k-points) on 16 vCPUs (Intel Xeon), summing to 33 min.", "r²SCAN DFPT permittivity and Born charges with their ground state (14 atoms, 30 k-points, further k-points of its own for the field's response): 23 s on 16 vCPUs (Intel Xeon).", "phonopy, phonon spectrum and thermal properties from given force constants (14 atoms): 3 s on 4 vCPUs (AMD EPYC).", "phonopy, phonon density of states from given force constants (14 atoms): 2 s on 4 vCPUs (AMD EPYC).", "phonopy, phonon dispersion from given force constants (14 atoms): 1 s on 4 vCPUs (AMD EPYC).", "Together these used 8.9 vCPU-hours."]}}